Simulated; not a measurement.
{"formula": "RbKHgBr4", "space_group": "P2_1/m", "property": "spin–orbit splittings at the band edges", "method": {"name": "r²SCAN with spin–orbit coupling", "program": "dft", "known_error": "In our tests on 11 semiconductors with no atom heavier than tellurium, r²SCAN's split-off energies were typically 5% under the measured ones (in Carrier and Wei, arXiv:cond-mat/0403409), while its gaps are usually too narrow, and its spin splittings have had only one test against measurement (Sakano et al., arXiv:1205.3005)."}, "notes": ["The bands, and so the gap, were made self-consistent with spin–orbit coupling, with no atom moved.", "The crystal has an inversion, which with time reversal keeps every level twofold, so no band's spins are split.", "The remaining notes are on the crystal's structure and ground state.", "The gap of a halide in r²SCAN+rVV10 is typically 25 to 35% too narrow, by our tests."], "structure": {"cell": {"a": 7.517, "b": 7.48, "c": 9.217, "beta": 107.66}, "sites": [["Rb", "2e", 0.2387, 0.25, 0.0563], ["K", "2e", 0.2298, 0.25, 0.5598], ["Hg", "2e", 0.7663, 0.25, 0.6844], ["Br", "2e", 0.5646, 0.25, 0.3992], ["Br", "2e", 0.5846, 0.25, 0.8853], ["Br", "4f", 0.0147, 0.5133, 0.7435]], "relaxed_in": "r²SCAN+rVV10", "starting_structure": "a calculated one from the Alexandria database"}, "values": {"r²SCAN_gap_without_the_coupling_eV": 2.72, "r²SCAN_gap_with_the_coupling_eV": 2.67, "valence_top_at": "Γ", "conduction_bottom_at": "Γ", "valence_spin_splitting_meV": 0, "valence_spin_splitting_coefficient_α_eV_Å": 0, "conduction_spin_splitting_meV": 0, "conduction_spin_splitting_coefficient_α_eV_Å": 0}, "ground_state": {"method": "r²SCAN+rVV10", "program": "dft", "energy_above_hull_meV_per_atom": 23, "magnetic_order": "none"}, "notes_on_the_results": {"notes": ["Without the coupling, neither edge is a threefold level that lies clear of the other bands, so no split-off energy is given."]}, "run_times": {"this_property": ["r²SCAN single point (14 atoms, 3×3×3 k-mesh): 15 s on 4 vCPUs (Intel Xeon).", "r²SCAN single point (14 atoms, 90 k-points): 15 s on 16 vCPUs (Intel Xeon).", "r²SCAN single point with band energies (14 atoms, 3×3×3 k-mesh, bands at 75 k-points): 18 s on 16 vCPUs (Intel Xeon).", "r²SCAN single point with band energies (14 atoms, 3×3×3 k-mesh, bands at 12 k-points): 21 s on 4 vCPUs (Intel Xeon).", "r²SCAN+SOC single point with band energies (14 atoms, 3×3×3 k-mesh, with a search for the band edges over many further k-points): 18 s on 16 vCPUs (Intel Xeon).", "Together these used 16 vCPU-minutes."]}}